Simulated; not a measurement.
{"material": "amorphous SiO₂/largely crystalline HfO₂ with an oxide layer of 75% Ag and 25% C", "family": "dipole layers between amorphous silica and largely crystalline hafnia", "design": {"dopant": "C", "codopant": "Ag", "share": 75}, "added_cations_1e14_per_cm2": {"Ag": 5.44, "C": 1.81}, "method": "Learned potentials made this structure. NEP89 quenched the two films, and PET-MAD relaxed them, and then, with every mass set to 25 u, melted the middle of the stack at 5000 K, held it at 3200 K for 4.5 ps, cooled it to 1400 K in 9 ps and then to 100 K, and relaxed it. r²SCAN at 500 eV (PAW, Γ point, dipole correction) then relaxed it for up to 12 steps, towards 0.12 eV/Å. Atoms tagged 0 stayed where the potentials put them, and those tagged 2 moved as one body. The undoped stacks' and crystalline oxides' values were calculated beforehand in the DFT code, with the same PAW files. A threshold shift is the vacuum step of a blank, which is the same stack with a layer of HfO₂, less this stack's. In trials with C alone, no chain of bonds joined the silica to the hafnia in 12 of 16 cells. The shift of such a cell is that of two separate faces with the oxide between them, and not of a bonded gate stack. About half of the carbon was free CO₂.", "check_against_measurements": "This method missed its check: for six elements, differences between mean shifts were 0.32 V off, where 0.25 was allowed and predicting no change gives 0.44. That supports a large change's direction, and not its size. The other quantities are unchecked. No measured shift was compared for Ag. No measured shift was compared for C.", "limits": "There is no silicon channel, gate metal or fixed charge, and the layer was put at the interface by hand. The potentials have no explicit long-range electrostatics. PET-MAD's energies favour large dipoles more than r²SCAN's do, so it probably exaggerates differences between layers. The slab's free faces can set its gap. The melt's height is fixed by an assumed volume for each oxide, which the added thickness mostly repeats.", "note": "This is one small glass. Its step scatters from glass to glass by 0.6 to 1.2 V, depending on the layer, so only the mean of many is a prediction. A state's shares are as the DFT code divides it among the atoms, and another division would give other shares.", "zero_of_the_shifts": "The blank only adds HfO₂ to HfO₂, which should shift nothing, yet its vacuum step lies 0.26 ± 0.05 V from that of the stack with no layer, for an unknown cause. So the zero of these shifts is unsure by about that much, and those from the blank were mostly more negative than the measured ones.", "threshold_shift_of_all_cells_V": {"mean": -0.906, "standard_error": 0.093, "cells": 125, "mean_from_the_stack_with_no_layer": -0.631}, "r2SCAN": {"vacuum_step_hafnia_less_silica_eV": -0.408, "slab_gap_eV": 2.091, "highest_filled_state_shares": {"O": 0.39, "Si": 0.01, "Hf": 0.02, "Ag": 0.59, "C": 0.0}, "lowest_empty_state_shares": {"O": 0.38, "Si": 0.02, "Hf": 0.02, "Ag": 0.57, "C": 0.01}, "threshold_shift_V": -0.931, "largest_force_left_eV_per_angstrom": 1.623, "dopants": {"Ag": {"effective_coordination_number": 3.16, "oxygen_bond_angstrom": 2.317, "share_of_its_oxygens_on_Si": 0.42, "share_of_its_oxygens_on_Hf": 0.53}, "C": {"effective_coordination_number": 2.92, "oxygen_bond_angstrom": 1.273, "share_of_its_oxygens_on_Si": 0.17, "share_of_its_oxygens_on_Hf": 0.5}}, "Si_O_Si_bridges": 46, "oxygens_on_one_Si": 4, "O_O_bonds": 0}, "structure_from_the_learned_potentials": {"cell_angstrom": [10.5, 10.5, 29.0], "elements": "O Si O O O O Si O O O Si O O O Si O O Si O Si O Si O O O Si O Si Si O Si Si O O O O Si O O O O O Si O O O O O Si Si Si Si O O O O O O O O Si O O Si Si Si O O Si O Si O Hf O O O Hf Hf Hf O O O Hf Hf O O O Hf Hf O O Hf O O O O Hf O O Hf Hf Hf O O O O O O Hf O Hf O O O O O Hf O Hf Hf O Hf O Hf O O O O O O Hf O Hf O O O O O Hf Hf O O O O O Ag Ag O Ag O C C O O O O Ag Ag Ag", "tags": "101011110110010110111010100010111101110000100001001010100100000101101100222222211122122112121111122112221122211121212121212121212211221212111211111111111111111", "positions_angstrom": [[6.707, 2.559, 13.655], [9.276, 6.598, 8.788], [1.454, 10.273, 10.482], [2.996, 5.014, 5.071], [8.451, 2.425, 10.862], [8.421, 8.231, 12.192], [10.427, 4.928, 13.608], [9.975, 10.493, 12.382], [1.563, 6.036, 6.802], [8.667, 6.369, 10.27], [0.846, 0.511, 11.786], [9.256, 2.443, 7.356], [2.486, 1.594, 8.796], [7.285, 10.49, 13.067], [8.118, 1.306, 7.245], [8.171, 10.306, 10.63], [4.168, 5.327, 12.259], [5.619, 5.34, 8.342], [3.611, 1.083, 10.996], [2.829, 0.359, 9.795], [9.802, 3.398, 13.212], [3.418, 9.474, 7.325], [3.292, 2.968, 12.919], [8.483, 7.932, 8.27], [4.729, 0.74, 13.28], [4.455, 5.193, 5.774], [5.246, 6.572, 5.412], [1.819, 4.564, 6.139], [6.289, 1.291, 12.866], [4.248, 5.209, 7.432], [3.412, 1.401, 12.574], [1.019, 3.561, 10.171], [10.349, 5.16, 15.17], [1.509, 4.956, 13.04], [0.328, 7.123, 8.735], [4.802, 7.619, 11.055], [8.477, 9.828, 12.177], [10.258, 4.324, 10.844], [0.644, 3.569, 8.643], [4.739, 2.2, 7.488], [10.146, 8.079, 6.361], [4.772, 8.794, 6.75], [8.345, 6.661, 11.827], [6.522, 4.073, 7.823], [7.016, 1.912, 6.211], [3.622, 9.763, 8.928], [6.17, 6.789, 7.87], [6.19, 1.436, 11.207], [5.922, 2.996, 6.732], [5.887, 7.631, 6.497], [7.485, 1.224, 10.267], [8.675, 8.676, 6.844], [1.972, 0.703, 12.934], [8.685, 10.321, 6.893], [0.534, 2.114, 11.145], [0.257, 4.085, 6.036], [2.465, 3.141, 6.66], [9.39, 5.914, 12.798], [2.119, 8.528, 7.178], [7.323, 1.287, 8.66], [10.026, 3.853, 7.489], [3.101, 0.407, 6.592], [5.366, 3.873, 5.472], [5.264, 6.151, 11.31], [0.922, 7.451, 7.241], [9.64, 3.069, 11.666], [6.78, 6.13, 12.116], [9.201, 5.213, 7.89], [2.846, 4.402, 12.285], [5.451, 5.272, 9.939], [3.167, 1.871, 7.34], [7.318, 8.254, 6.007], [9.742, 2.345, 22.399], [8.387, 9.349, 23.86], [3.136, 5.845, 23.869], [8.386, 5.844, 23.861], [9.754, 5.844, 22.392], [7.085, 4.092, 23.498], [9.754, 9.346, 22.391], [9.482, 5.81, 20.281], [6.632, 0.591, 18.225], [6.761, 7.675, 18.157], [1.84, 7.594, 23.499], [7.092, 7.595, 23.491], [9.507, 7.514, 18.326], [8.328, 0.609, 21.909], [5.937, 2.347, 23.927], [0.27, 2.375, 18.704], [8.105, 7.593, 19.756], [3.078, 4.087, 21.918], [1.707, 5.848, 20.112], [1.832, 0.597, 23.506], [9.474, 4.114, 18.276], [4.251, 9.376, 20.194], [6.976, 5.834, 19.856], [6.037, 5.693, 16.315], [5.539, 9.217, 18.57], [0.684, 2.345, 23.929], [5.607, 4.093, 22.114], [5.538, 2.441, 18.592], [2.894, 4.128, 19.782], [4.502, 5.845, 22.397], [0.358, 4.092, 22.116], [5.946, 5.85, 23.919], [1.396, 0.681, 18.275], [9.499, 2.384, 20.279], [3.091, 7.597, 21.915], [5.606, 0.599, 22.115], [4.49, 2.346, 22.406], [1.716, 2.354, 20.134], [2.758, 0.584, 19.812], [4.235, 5.841, 20.223], [5.948, 9.344, 23.921], [6.964, 9.332, 20.042], [5.617, 7.597, 22.103], [6.767, 3.962, 18.176], [7.085, 0.598, 23.498], [4.93, 9.969, 16.428], [4.502, 9.347, 22.399], [0.227, 9.366, 18.467], [3.128, 2.348, 23.887], [2.885, 7.545, 19.746], [8.329, 4.086, 21.91], [8.09, 4.085, 19.772], [0.695, 5.848, 23.923], [9.495, 9.371, 20.189], [3.136, 9.348, 23.871], [4.243, 2.293, 20.192], [0.358, 0.599, 22.116], [3.077, 0.609, 21.92], [5.58, 5.84, 18.311], [4.266, 7.545, 18.265], [1.834, 4.092, 23.505], [8.379, 2.347, 23.878], [1.489, 7.489, 18.161], [0.369, 7.596, 22.106], [6.964, 2.337, 20.072], [8.342, 7.597, 21.905], [8.066, 0.589, 19.799], [0.273, 5.813, 18.698], [9.413, 0.716, 18.309], [0.694, 9.342, 23.922], [1.447, 4.084, 18.286], [1.728, 9.306, 19.931], [9.053, 9.679, 14.832], [6.145, 3.809, 15.223], [1.031, 6.836, 16.055], [4.267, 4.119, 18.293], [6.301, 6.413, 14.325], [0.316, 8.36, 14.51], [4.607, 0.586, 16.886], [10.144, 9.14, 15.231], [4.089, 0.546, 18.155], [4.866, 1.746, 16.479], [0.065, 9.415, 16.452], [2.426, 4.071, 10.704], [7.876, 0.137, 16.355], [8.344, 5.359, 16.158], [4.862, 9.14, 12.422]]}, "structure_after_r2SCAN": {"cell_angstrom": [10.5, 10.5, 29.0], "elements": "O Si O O O O Si O O O Si O O O Si O O Si O Si O Si O O O Si O Si Si O Si Si O O O O Si O O O O O Si O O O O O Si Si Si Si O O O O O O O O Si O O Si Si Si O O Si O Si O Hf O O O Hf Hf Hf O O O Hf Hf O O O Hf Hf O O Hf O O O O Hf O O Hf Hf Hf O O O O O O Hf O Hf O O O O O Hf O Hf Hf O Hf O Hf O O O O O O Hf O Hf O O O O O Hf Hf O O O O O Ag Ag O Ag O C C O O O O Ag Ag Ag", "tags": "101011110110010110111010100010111101110000100001001010100100000101101100222222211122122112121111122112221122211121212121212121212211221212111211111111111111111", "positions_angstrom": [[7.076, 2.286, 13.491], [9.276, 6.598, 8.788], [1.47, 10.239, 10.453], [2.996, 5.014, 5.071], [8.476, 2.327, 10.873], [8.326, 8.065, 11.859], [10.414, 4.87, 13.646], [9.946, 10.579, 12.302], [1.563, 6.036, 6.802], [8.672, 6.176, 10.207], [0.86, 0.474, 11.755], [9.256, 2.443, 7.356], [2.486, 1.594, 8.796], [7.154, 10.211, 12.986], [8.118, 1.306, 7.245], [8.202, 10.212, 10.647], [4.101, 5.365, 12.226], [5.619, 5.34, 8.342], [3.6, 1.085, 10.979], [2.832, 0.358, 9.789], [9.856, 3.324, 13.247], [3.418, 9.474, 7.325], [3.264, 2.972, 12.877], [8.483, 7.932, 8.27], [4.727, 0.808, 13.243], [4.455, 5.193, 5.774], [5.246, 6.572, 5.412], [1.819, 4.564, 6.139], [6.306, 1.111, 12.762], [4.248, 5.209, 7.432], [3.409, 1.407, 12.549], [0.992, 3.541, 10.182], [10.414, 5.149, 15.216], [1.493, 4.958, 13.049], [0.328, 7.123, 8.735], [5.056, 7.726, 11.364], [8.528, 9.634, 12.234], [10.227, 4.257, 10.879], [0.644, 3.569, 8.643], [4.739, 2.2, 7.488], [10.146, 8.079, 6.361], [4.772, 8.794, 6.75], [8.321, 6.483, 11.756], [6.522, 4.073, 7.823], [7.016, 1.912, 6.211], [3.622, 9.763, 8.928], [6.17, 6.789, 7.87], [6.186, 1.294, 11.129], [5.922, 2.996, 6.732], [5.887, 7.631, 6.497], [7.529, 1.109, 10.262], [8.675, 8.676, 6.844], [1.986, 0.678, 12.908], [8.685, 10.321, 6.893], [0.577, 2.091, 11.133], [0.257, 4.085, 6.036], [2.465, 3.141, 6.66], [9.345, 5.832, 12.843], [2.119, 8.528, 7.178], [7.323, 1.287, 8.66], [10.026, 3.853, 7.489], [3.101, 0.407, 6.592], [5.366, 3.873, 5.472], [5.281, 6.149, 11.356], [0.922, 7.451, 7.241], [9.644, 2.979, 11.698], [6.81, 5.864, 12.038], [9.201, 5.213, 7.89], [2.819, 4.402, 12.258], [5.329, 5.366, 9.914], [3.167, 1.871, 7.34], [7.318, 8.254, 6.007], [9.59, 1.722, 21.54], [8.235, 8.726, 23.001], [2.984, 5.222, 23.011], [8.234, 5.222, 23.002], [9.602, 5.221, 21.534], [6.933, 3.469, 22.64], [9.602, 8.723, 21.532], [9.352, 5.212, 19.338], [6.396, -0.045, 17.422], [6.618, 7.069, 17.321], [1.688, 6.972, 22.64], [6.94, 6.972, 22.632], [9.32, 6.928, 17.393], [8.176, -0.014, 21.05], [5.785, 1.724, 23.068], [0.089, 1.744, 17.836], [7.981, 6.959, 18.916], [2.926, 3.464, 21.059], [1.523, 5.222, 19.106], [1.68, -0.026, 22.648], [9.294, 3.462, 17.407], [4.082, 8.791, 19.388], [6.812, 5.247, 19.079], [5.376, 5.333, 15.61], [5.384, 8.606, 17.818], [0.532, 1.722, 23.07], [5.455, 3.47, 21.256], [5.381, 1.888, 17.748], [2.663, 3.497, 18.925], [4.35, 5.222, 21.538], [0.206, 3.47, 21.257], [5.794, 5.227, 23.06], [1.223, 0.052, 17.442], [9.333, 1.731, 19.414], [2.939, 6.974, 21.056], [5.454, -0.024, 21.256], [4.338, 1.724, 21.547], [1.531, 1.736, 19.284], [2.594, -0.026, 18.979], [4.036, 5.236, 19.384], [5.796, 8.721, 23.062], [6.808, 8.704, 19.241], [5.465, 6.974, 21.244], [6.575, 3.436, 17.342], [6.933, -0.025, 22.639], [4.673, 9.393, 15.41], [4.35, 8.724, 21.54], [0.096, 8.734, 17.639], [2.976, 1.725, 23.028], [2.672, 6.943, 18.922], [8.177, 3.463, 21.052], [7.954, 3.506, 18.912], [0.543, 5.226, 23.064], [9.34, 8.74, 19.327], [2.984, 8.725, 23.012], [4.077, 1.619, 19.306], [0.206, -0.024, 21.257], [2.925, -0.014, 21.061], [5.335, 5.237, 17.613], [4.081, 6.993, 17.479], [1.682, 3.469, 22.647], [8.227, 1.724, 23.019], [1.339, 6.964, 17.301], [0.217, 6.973, 21.247], [6.818, 1.741, 19.187], [8.19, 6.974, 21.046], [7.895, -0.02, 18.956], [0.116, 5.178, 17.613], [9.214, 0.065, 17.418], [0.542, 8.72, 23.063], [1.283, 3.402, 17.372], [1.542, 8.703, 19.137], [9.011, 9.14, 14.125], [6.23, 3.77, 14.558], [1.946, 6.943, 15.035], [4.073, 3.504, 17.495], [6.037, 6.739, 14.234], [0.417, 8.11, 13.561], [4.329, -0.062, 16.033], [10.216, 8.668, 14.41], [3.85, -0.298, 17.261], [4.56, 1.149, 15.763], [0.107, 8.806, 15.593], [2.393, 4.09, 10.681], [7.672, -0.414, 15.603], [8.06, 5.516, 15.726], [4.7, 8.796, 13.262]]}, "run_times": ["melt and quench of 2 cells with the learned potential PET-MAD, 64 runs (159 atoms): 2,135 to 7,452 s each on 4 vCPUs (AMD EPYC, Intel Xeon).", "r²SCAN relaxation, 126 runs (159 atoms): 114 to 886 s each on 16 vCPUs (AMD EPYC, Intel Xeon).", "HSE06 single point, 4 runs (159 atoms): 567 to 666 s each on 16 vCPUs (AMD EPYC, Intel Xeon)."]}